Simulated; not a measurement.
{"formula": "Sc2GaSi", "space_group": "P2_1/m", "property": "orbital make-up of the electronic states", "method": {"name": "r²SCAN, with Löwdin's projections of the states", "program": "our DFT code", "known_error": "In our tests on 61 crystals, our DFT code and VASP agreed within 0.05 eV on a centre and 1 point on a share nine times in ten, but another choice of orbitals often changes a share by 10 to 60% of itself, and typically moves a centre by 0.1 eV, or by 0.3 for an early metal's d and 0.7 for a metal's p."}, "notes": ["Our DFT code projects the states on free atoms' orbitals, made orthogonal by Löwdin's method, and our own script averages over energy, so counts and shares are approximate.", "A shell's centre is the mean energy of the middle 80% of its filled states, over all its element's atoms, and its marks are the means around their 10% and 90% points. Its count includes its share of the bonds, so a formally empty shell has one too.", "Energies are from the Fermi level, and states are counted down to −17 eV. A shell may have gaps between its marks, so its centre is a mean and needn't be a level. Weight in a distant band can pull a mark far out, and the centre too.", "Densities of states are of both spins, and are converged to about 5%, except beside narrow peaks and in dips. Those at the Fermi level are averaged over about 0.1 eV, so beside a steep edge they take in its tail.", "The rest of the states lies in shells that aren't named, such as most elements' outer s, or in no orbital, as between the atoms. Most metals' empty p shells aren't projected on, so their neighbours' counts and shares take in part of that weight.", "The d shell of Sc is wide enough to take in part of the neighbours' states, so its weight in the filled states and at the Fermi level can be too high."], "values": {"filled_shells": {"Sc 3d": {"electrons_per_atom": 1.8, "centre_eV": -1.59, "lower_mark_eV": -5.4, "upper_mark_eV": -0.2}, "Ga 4s": {"electrons_per_atom": 1.2, "centre_eV": -6.6, "lower_mark_eV": -9.7, "upper_mark_eV": -2.6}, "Ga 4p": {"electrons_per_atom": 2.6, "centre_eV": -2.57, "lower_mark_eV": -7.3, "upper_mark_eV": -0.8}, "Si 3p": {"electrons_per_atom": 3.2, "centre_eV": -2.81, "lower_mark_eV": -6.1, "upper_mark_eV": -1.2}}, "states_at_the_fermi_level_per_eV_per_atom": 0.61, "mean_states_per_eV_per_atom_in_ranges_from_the_fermi_level": {"−1.5 to 0 eV": 0.59, "−0.3 to 0 eV": 0.66, "0 to 0.3 eV": 0.55, "0 to 1.5 eV": 0.53}, "shares_at_the_fermi_level_percent": {"Sc 3d": 76, "Ga 4p": 11, "Si 3p": 7, "the rest": 6}, "states_at_the_fermi_level_per_eV_per_atom_of_its_element": {"Sc 3d": 0.93, "Ga 4s": 0.009, "Ga 4p": 0.26, "Si 3p": 0.16}}, "structure": {"cell": {"a": 5.404, "b": 3.763, "c": 7.852, "beta": 107.68}, "sites": [["Sc", "2e", 0.2004, 0.25, 0.4274], ["Sc", "2e", 0.7138, 0.25, 0.9337], ["Ga", "2e", 0.6252, 0.25, 0.291], ["Si", "2e", 0.1333, 0.25, 0.7907]], "relaxed_in": "r²SCAN", "starting_structure": "a calculated one from the Open Quantum Materials Database"}, "ground_state": {"method": "r²SCAN", "program": "our DFT code", "energy_above_hull_meV_per_atom": 0, "magnetic_order": "none"}, "notes_on_the_results": {"notes": ["Within 1.5 eV of the Fermi level the density of states, per eV and atom and averaged over about 0.1 eV, is highest (0.92) at −1.15 eV. It stays above half of that from −2.93 to −0.93 eV, which reaches beyond those 1.5 eV. Within 1.5 eV of the Fermi level it is lowest (0.33) at −0.70 eV."]}, "run_times": {"this_property": ["Our DFT code, r²SCAN single point with density of states (8 atoms, 350 k-points, 2,106-point k-mesh for the density of states): 23 s on 16 vCPUs (Intel Xeon)."]}}